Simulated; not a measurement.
{"formula": "La2PdSi2", "space_group": "C2/m", "property": "optical response and colour of a metal", "method": {"name": "r²SCAN", "program": "dft", "known_error": "In our tests on 21 metals, its reflectance near 633 nm missed the measured one by 4 percentage points in the median, but by 19 to 28 in copper, TiN and AuAl₂, and in an earlier test by 38 in VN."}, "notes": ["The spectrum is that of independent particles, without local fields or spin–orbit coupling. The free electrons' damping isn't calculated, but taken as 0.1 eV. The transitions between bands are smeared by 0.1 eV, and their lifetimes, which would smooth peaks and dips, are left out.", "A reflectance is a flat surface's at normal incidence, and the colour is that of its mirror reflection in daylight. They and ε are means over polarisations. The film is free-standing and has that mean ε, and the sunlight is AM1.5G. The sphere is far smaller than the wavelength, and a value for a range is a mean over photon energy.", "r²SCAN misplaces the f levels of La, so the transitions from or to them are unreliable.", "The lowest plasmon is taken as the first energy at which ε₁ rises through zero with an ε₂ under 2, or under 5 if that zero is sharp. The strongest peak of energy loss can lie far higher. Over 8 eV ε₁ often grazes zero, so the plasmon can be many eV wide, and another zero could have counted. Its energy hasn't been tested against measurement."], "values": {"unscreened_plasma_energy_of_free_electrons_eV": 1.75, "least_unscreened_plasma_energy_over_polarisations_eV": 1.35, "polarisation_of_plasmon_and_onset": "in the direction in which the crystal conducts best", "lowest_plasmon_eV": 13.4, "interband_onset_eV": null, "reflectance_percent": {"450 nm": 43, "550 nm": 46, "633 nm": 48, "650 nm": 48}, "permittivity_at_633_nm": {"ε1": 4.3, "ε2": 17}, "interband_ε2": {"0.5 eV": 52, "0.75 eV": 29, "1 eV": 20, "1.25 eV": 18, "1.5 eV": 17, "2 eV": 17, "3 eV": 11, "5 eV": 8.5}, "colour_CIELAB": {"L*": 74, "a*": 1, "b*": 3, "C*": 3}, "sunlight_absorbed_by_an_opaque_piece_percent": 52, "daylight_through_a_10_nm_film_percent": 29, "width_of_hyperbolic_range_eV": 0.0, "absorption_of_a_small_sphere_in_water_um2_per_um3": {"400 to 700 nm": 16, "700 to 1350 nm": 5.7}, "mean_interband_ε2_from_800_to_2500_nm": 25}, "structure": {"cell": {"a": 11.094, "b": 4.367, "c": 11.123, "beta": 117.57}, "sites": [["La", "4i", 0.1028, 0, 0.3987], ["La", "4i", 0.2902, 0, 0.8556], ["Pd", "4i", 0.4426, 0, 0.1875], ["Si", "4i", 0.0359, 0, 0.9143], ["Si", "4i", 0.3945, 0, 0.3917]], "relaxed_in": "r²SCAN", "starting_structure": "a calculated one from the Alexandria database"}, "ground_state": {"method": "r²SCAN", "program": "dft", "energy_above_hull_meV_per_atom": 8, "magnetic_order": "none"}, "notes_on_the_results": {"notes": ["The free electrons' plasma energy is 1.75 eV (2.0 along b, 1.8 at 6° from c and 1.4 nearly perpendicular to the bc plane). The plasmon is given for light polarised in the direction in which the crystal conducts best. That polarisation's ε₁ first rises through zero at 0.38 eV, but with an ε₂ of 62 that is too damped to count as a plasmon. The lowest zero that is sharp, or has little loss, is the plasmon at 13.40 eV.", "For light polarised in the direction in which the crystal conducts best, the ε₂ of the transitions between bands is already over 1 at 0.3 eV, the lowest energy that is looked at, so no onset is given. A clear window, in which it stays under 1 just above the plasmon, is looked for only where the plasmon lies under 5 eV.", "At 633 nm, depending on the polarisation, the reflectance runs from 46 to 49%, a contrast of 4 points by the unrounded values.", "The absorption of a small sphere of it in water has no strong, clear peak between 0.5 and 5 eV, but rises to 56 μm² per μm³ by 5 eV. The sphere's plasmon needs ε₁ near −3.5 and a small ε₂.", "From 4.38 eV to 4.77 eV, ε₁ is negative for one polarisation and positive for another, and that is the widest of several such stretches. But to count as hyperbolic it has to be larger in size than ε₂ in both, and no such range is 0.05 eV wide. Within that stretch it comes nearest at 4.63 eV, where ε is −1.2 + 9.9i at 58° from a and 1.3 + 11i at 30° from c."]}, "run_times": {"this_property": ["r²SCAN single point with independent-particle optics (10 atoms, 288 k-points, 144-point k-mesh for the optics, 174 bands, k·p interpolation between the k-points): 43 s on 16 vCPUs (AMD EPYC)."]}}